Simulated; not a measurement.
{"formula": "RhGeS3", "space_group": "P2_1/m", "property": "electric field gradients and quadrupole couplings", "method": {"name": "r²SCAN+rVV10", "program": "dft", "known_error": "In our tests on 74 crystals, 83 quadrupole couplings of various elements lay typically 10% from the measured ones, and within 25% four times in five, though small ones can be far off."}, "notes": ["The gradients are for atoms at rest. Vzz is the tensor's principal value of largest size. A coupling is the size of eQVzz/h, for the isotope's tabulated quadrupole moment Q (Stone, IAEA, INDC(NDS)-0833, 2021). A site's number counts its element's sites in the structure's order."], "caution": "Some of these results are doubtful; see the notes after them.", "values": {"sites": {"Rh": {"Vzz_1e21_V_per_m2": 3.52, "asymmetry": 0.28}, "Ge": {"Vzz_1e21_V_per_m2": -2.98, "asymmetry": 0.39, "isotope": "73Ge", "quadrupole_coupling_size_MHz": 14.1, "highest_NQR_line_MHz": 2.32}, "S1": {"Vzz_1e21_V_per_m2": -5.88, "asymmetry": 0.95, "Vzz_axis": "at 76° to its shortest bond (to Ge)", "isotope": "33S", "quadrupole_coupling_size_MHz": 9.87, "highest_NQR_line_MHz": 5.62}, "S2": {"Vzz_1e21_V_per_m2": -5.65, "asymmetry": 0.33, "Vzz_axis": "at 71° to its shortest bond (to Ge)", "isotope": "33S", "quadrupole_coupling_size_MHz": 9.48, "highest_NQR_line_MHz": 4.83}, "S3": {"Vzz_1e21_V_per_m2": 1.84, "asymmetry": 0.79, "Vzz_axis": "at 86° to its shortest bond (to Rh)", "isotope": "33S", "quadrupole_coupling_size_MHz": 3.09, "highest_NQR_line_MHz": 1.7}}}, "structure": {"cell": {"a": 6.081, "b": 3.501, "c": 8.617, "beta": 90.69}, "sites": [["Rh", "2e", 0.0794, 0.25, 0.1722], ["Ge", "2e", 0.4161, 0.25, 0.8002], ["S", "2e", 0.0765, 0.25, 0.6804], ["S", "2e", 0.4049, 0.25, 0.3276], ["S", "2e", 0.7796, 0.25, 0.9883]], "relaxed_in": "r²SCAN+rVV10", "starting_structure": "a calculated one from the Alexandria database"}, "ground_state": {"method": "r²SCAN+rVV10", "program": "dft", "energy_above_hull_meV_per_atom": 71, "magnetic_order": "none"}, "notes_on_the_results": {"notes": ["By Löwdin's projections, S1's p orbital along the axis of Vzz holds 1.58 electrons, and the two across it 1.41 each on average; S2's p orbital along the axis of Vzz holds 1.59 electrons, and the two across it 1.40 each on average; S3's p orbital along the axis of Vzz holds 1.46 electrons, and the two across it 1.49 each on average. These counts move charge from anions to cations, so they compare only between sites with like neighbours, and to about 0.03 electron. In our tests an imbalance of under 0.2 electron followed the gradient poorly.", "At Rh and Ge, a coarser mesh of k-points may change the gradient by up to a quarter, or by 0.04 × 10²¹ V/m² where it is small.", "Where the asymmetry is near 1, Vzz's sign and axis say little."]}, "run_times": {"this_property": ["r²SCAN+rVV10 single point with electric field gradients, 2 runs (10 atoms): 18 s (972 k-points) and 28 s (2,142 k-points) on 16 vCPUs (AMD EPYC).", "r²SCAN+rVV10 single point (10 atoms, 448 k-points): 12 s on 16 vCPUs (AMD EPYC).", "Together these used 15 vCPU-minutes."]}}